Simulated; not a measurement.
{"series": "Si(CH3)(N(C(CH3)(NCH3))(CH3))* → Me-amd* + SiCH3* (Me-amd is N,N'-dimethylacetamidinate, C4H9N2), on the clean faces of conductors", "what_changes": "the face", "about": "These values are gathered from the members' own records, and the series may have further members that aren't given here. A pair of members is compared in the methods that have both. The methods disagree on it if two put it in opposite orders, each by more than any stated margin, and it's otherwise too close to tell if one is within that margin. Signs are counted likewise. A percentage is null where the mean size is within the margin. Agreement between methods doesn't show that they're right.", "quantities": [{"quantity": "the reaction's energy, in eV", "methods_and_checks": ["Plane-wave PAW DFT. rev-vdW-DF2 made the structures and vibrations, from starts that learned potentials proposed, and r²SCAN+rVV10, optB88-vdW and RPBE are single points on those structures. optB88-vdW is close kin to rev-vdW-DF2, so their agreement shows little, and RPBE has no dispersion, so it binds large fragments too weakly. A star marks what is adsorbed. Each fragment is alone in its cell on a clean face, where a film that grows is crowded and rough. Energies are electronic, with no zero-point energy unless they say so. Against 9 binding energies of H, O and small molecules on Ru, Rh and Ir, derived from measurements, the mean absolute error was 0.33 eV (29% of the mean size) in rev-vdW-DF2, 0.49 (43%) in r²SCAN+rVV10, 0.33 (29%) in optB88-vdW and 0.29 (25%) in RPBE. In rev-vdW-DF2, all of them were too strong. RPBE's error is mostly that of NH₃ and two alkanes, which it binds too weakly or not at all. In rev-vdW-DF2, 7 differences between them of over 0.2 eV (0.61 on average) were 25% off, and 100% had the right sign. So rev-vdW-DF2 missed our pass mark (0.2 eV and 25%, with differences under 50% off and 85% right in sign). Trends between faces are barely tested. No measured case had a halogen, a precursor or a large ligand, or was on Mo or a compound."], "members": [{"member": "Co(0001)", "rev-vdW-DF2": -0.13, "r²SCAN+rVV10": -0.08, "optB88-vdW": -0.09, "RPBE": -0.19}, {"member": "Cu(111)", "rev-vdW-DF2": 0.28, "r²SCAN+rVV10": 0.17, "optB88-vdW": 0.32, "RPBE": 0.15}, {"member": "Ir(111)", "rev-vdW-DF2": -0.38, "r²SCAN+rVV10": -0.43, "optB88-vdW": -0.36, "RPBE": -0.6}, {"member": "Ni(111)", "rev-vdW-DF2": -0.12, "r²SCAN+rVV10": -0.17, "optB88-vdW": -0.08, "RPBE": -0.19}, {"member": "Ru(0001)", "rev-vdW-DF2": -0.2, "r²SCAN+rVV10": -0.26, "optB88-vdW": -0.22, "RPBE": -0.51}], "agreement": {"margin": 0.05, "all methods but RPBE": {"on_each_member's_sign": {"agree": 5, "disagree": 0}, "on_each_pair's_order": {"agree": 9, "disagree": 0, "too_close_to_tell": 1}}, "all methods": {"on_each_member's_sign": {"agree": 5, "disagree": 0}, "on_each_pair's_order": {"agree": 9, "disagree": 0, "too_close_to_tell": 1}}, "r²SCAN+rVV10 against rev-vdW-DF2": {"on_each_member's_sign": {"agree": 5, "disagree": 0}, "on_each_pair's_order": {"agree": 9, "disagree": 0, "too_close_to_tell": 1}, "mean_difference": -0.044, "mean_absolute_difference_as_percent_of_the_mean_size": 28.8, "mean_absolute_difference_in_changes_between_members_as_percent_of_their_mean_size": 23.6}, "optB88-vdW against rev-vdW-DF2": {"on_each_member's_sign": {"agree": 5, "disagree": 0}, "on_each_pair's_order": {"agree": 9, "disagree": 0, "too_close_to_tell": 1}, "mean_difference": 0.024, "mean_absolute_difference_as_percent_of_the_mean_size": 14.4, "mean_absolute_difference_in_changes_between_members_as_percent_of_their_mean_size": 10.0}, "RPBE against rev-vdW-DF2": {"on_each_member's_sign": {"agree": 5, "disagree": 0}, "on_each_pair's_order": {"agree": 9, "disagree": 0, "too_close_to_tell": 1}, "mean_difference": -0.158, "mean_absolute_difference_as_percent_of_the_mean_size": 71.2, "mean_absolute_difference_in_changes_between_members_as_percent_of_their_mean_size": 46.4}}}, {"quantity": "the barrier, as the rise from the reactants to the highest of them, the top and the products, in eV", "methods_and_checks": ["Plane-wave PAW DFT. rev-vdW-DF2 made the structures and vibrations, from starts that learned potentials proposed, and r²SCAN+rVV10, optB88-vdW and RPBE are single points on those structures. optB88-vdW is close kin to rev-vdW-DF2, so their agreement shows little, and RPBE has no dispersion, so it binds large fragments too weakly. A star marks what is adsorbed. Each fragment is alone in its cell on a clean face, where a film that grows is crowded and rough. Energies are electronic, with no zero-point energy unless they say so. Against 15 barriers of small molecules on Ru, Rh, Ir and NiAl, derived from measurements (three are those of functionals that match molecular beams, one of them RPBE), the mean absolute error was 0.41 eV (46% of the mean size) in rev-vdW-DF2, 0.50 (55%) in r²SCAN+rVV10, 0.35 (39%) in optB88-vdW and 0.16 (18%) in RPBE. On average rev-vdW-DF2 put the 7 from the gas 0.56 eV (77%) too low, the 5 splittings on the surface 0.29 eV (31%) too low and the 3 recombinations 0.28 eV (22%) too high. In rev-vdW-DF2, 29 differences between them of over 0.2 eV (0.87 on average) were 58% off, and 86% had the right sign. So rev-vdW-DF2 missed our pass mark (0.2 eV and 25%, with differences under 50% off and 85% right in sign). RPBE met it. Trends between faces are barely tested. No measured case had a halogen, a precursor or a large ligand, or was on Mo or a silicide."], "members": [{"member": "Co(0001)", "rev-vdW-DF2": 0.19, "r²SCAN+rVV10": 0.28, "optB88-vdW": 0.2, "RPBE": 0.23}, {"member": "Cu(111)", "rev-vdW-DF2": 0.46, "r²SCAN+rVV10": 0.4, "optB88-vdW": 0.48, "RPBE": 0.53}, {"member": "Ir(111)", "rev-vdW-DF2": 0.21, "r²SCAN+rVV10": 0.24, "optB88-vdW": 0.22, "RPBE": 0.19}, {"member": "Ni(111)", "rev-vdW-DF2": 0.21, "r²SCAN+rVV10": 0.28, "optB88-vdW": 0.21, "RPBE": 0.2}, {"member": "Ru(0001)", "rev-vdW-DF2": 0.31, "r²SCAN+rVV10": 0.31, "optB88-vdW": 0.24, "RPBE": 0.07}], "agreement": {"margin": 0.05, "all methods but RPBE": {"on_each_member's_sign": {"agree": 5, "disagree": 0}, "on_each_pair's_order": {"agree": 4, "disagree": 0, "too_close_to_tell": 6}}, "all methods": {"on_each_member's_sign": {"agree": 5, "disagree": 0}, "on_each_pair's_order": {"agree": 4, "disagree": 3, "too_close_to_tell": 3}}, "r²SCAN+rVV10 against rev-vdW-DF2": {"on_each_member's_sign": {"agree": 5, "disagree": 0}, "on_each_pair's_order": {"agree": 5, "disagree": 0, "too_close_to_tell": 5}, "mean_difference": 0.026, "mean_absolute_difference_as_percent_of_the_mean_size": 18.1, "mean_absolute_difference_in_changes_between_members_as_percent_of_their_mean_size": 57.8}, "optB88-vdW against rev-vdW-DF2": {"on_each_member's_sign": {"agree": 5, "disagree": 0}, "on_each_pair's_order": {"agree": 4, "disagree": 0, "too_close_to_tell": 6}, "mean_difference": -0.006, "mean_absolute_difference_as_percent_of_the_mean_size": 8.0, "mean_absolute_difference_in_changes_between_members_as_percent_of_their_mean_size": 29.7}, "RPBE against rev-vdW-DF2": {"on_each_member's_sign": {"agree": 5, "disagree": 0}, "on_each_pair's_order": {"agree": 4, "disagree": 3, "too_close_to_tell": 3}, "mean_difference": -0.032, "mean_absolute_difference_as_percent_of_the_mean_size": 27.5, "mean_absolute_difference_in_changes_between_members_as_percent_of_their_mean_size": 106.3}}}]}